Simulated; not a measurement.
{"formula": "NdRhSi3", "space_group": "I4mm", "property": "Bader charges", "method": {"name": "r²SCAN, with Bader's analysis of the density", "program": "our DFT code", "known_error": "In our tests on ten compounds of lanthanides with 4f in the core, our DFT code's charge on the lanthanide was 0.03 to 0.08 e higher than VASP's, and no other element's differed by more."}, "notes": ["Sites are numbered by element in the order of the structure's list, and are given only where an element's atoms differ by 0.05 e or more.", "A Bader charge is not an oxidation state: in a salt it's usually smaller, and in an alloy it also counts how the atoms share the space.", "Our own script averages the atoms' charges, and gives any maximum of the density on a bond between two like atoms of a non-metal or metalloid to those atoms.", "Electrons between the atoms, as in an electride, count as an atom's unless the density has a maximum there.", "The remaining notes are on the crystal's structure and ground state.", "Nd is calculated as trivalent, with its 4f electrons held in the core, so their moment and levels are left out. Its PAW file is pslibrary's, regenerated with an added f projector that was set by agreement with VASP."], "values": {"mean_charges_e": {"Nd": 1.59, "Rh": -1.56, "Si": -0.01}, "charges_of_unlike_sites_e": {"Si1": -0.4, "Si2": 0.19}, "mean_basin_volumes_Å3": {"Nd": 18.7, "Rh": 21.1, "Si": 16.0}}, "structure": {"cell": {"a": 4.226, "c": 9.814}, "sites": [["Nd", "2a", 0, 0, 0], ["Rh", "2a", 0, 0, 0.3448], ["Si", "2a", 0, 0, 0.5856], ["Si", "4b", 0, 0.5, 0.2366]], "relaxed_in": "r²SCAN", "starting_structure": "a calculated one from the Materials Project"}, "ground_state": {"method": "r²SCAN", "program": "our DFT code", "energy_above_hull_meV_per_atom": 0, "magnetic_order_without_4f_moments": "none"}, "run_times": {"this_property": ["Our DFT code, r²SCAN single point with Bader charges (5 atoms, 972 k-points): 19 s on 4 vCPUs (AMD EPYC)."]}}